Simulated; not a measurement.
{"series": "Guests put into the same voids of amorphous Ni₅₀Zr₅₀, in which only the guest changes", "guest": "W", "host": "amorphous Ni₅₀Zr₅₀", "what": "One extra W atom, put in turn into each cell's roomiest void and the roomiest that lies 4.5 Å or more from that, and the lowest way that was found out of the place in which it comes to rest. That can be the site of a host atom, which it has pushed away. These are single hops, often uphill or with neighbours moving too, and not a path across the film.", "method": "Plane-wave PAW DFT in our DFT code, in neutral cells at the host's own lattice, with a Gaussian smearing of 0.1 eV and no vibrational terms. r²SCAN relaxed the atoms to about 0.025 eV/Å, and ran climbing-image elastic bands to 0.06, at the one k-point (¼, ¼, ¼) and without the program's default test that a top has only one unstable direction. Its energies are single points with a search for lower electronic states, on a shifted 2×2×2 mesh, with a smooth cutoff centred on 510 eV, and are extrapolated to no smearing. PBEsol and RPBE have the same structures, scaled to the host's volume in that functional, with no relaxation or search of their own, so a very low barrier can come out negative. They start from r²SCAN's state, or for a foreign guest from V to Ni afresh, with a moment on it.", "search": "The learned potential PET-MAD-S 1.6 let the guest fall, up to six times, to any lower state that it found within 2 Å or behind a barrier under 0.3 eV. It then pulled it in up to 16 directions until it rested in a well 2 Å or more away, and relaxed up to six of those paths. r²SCAN ran up to four of the lowest. From r²SCAN's start, another learned potential then made bands to up to 32 points around the guest, and r²SCAN ran up to three of the lowest. Where r²SCAN met a lower start, both searches proposed again from there, for up to six rounds in all. r²SCAN's lowest band from the last start that moves the guest 1.8 Å or more is given, with any that ends in a well preferred.", "definitions": "The solution energy is the cell's with the guest, less the host's and that of an atom of the guest's element. Where the host relaxed to a lower state once the guest was taken out, that state is the reference (host_settled_by_eV). The barrier is the path's top over its start, and the top over the element is the sum of those two. Any settling of the glass along the path counts in its top and end. An element's reference is its crystal, relaxed in each functional: body-centred cubic W. A rate is (kT/h) exp(−barrier/kT), with that prefactor assumed, for a guest that is already at the start. It ignores the hop back, and so is no rate of diffusion. Neighbours lie within 0.45 Å of the sum of the two covalent radii. Charges and volumes are Bader's, and are null where the program warned of unstable basins at or beside the guest, and for Be, whose charges proved erratic. Moments are Hirshfeld's, and in a host that is otherwise no magnet a small one on the cell alone may be an artefact. atoms_near lists those within 3.6 Å of the guest, by their x, y and z from it in Å. band is at the one k-point, and gives each image's distance of the guest from its start in Å, and its energy in eV. Of the other bands, an unfinished one was usually stopped as too high, so its top is no saddle, and one to no well ends under 0.05 eV below its top. band's_warnings are the program's own codes. estimated_change_at_a_relaxed_volume_eV comes from the pressures and the bulk modulus, and isn't included in any value.", "lab_check": "This missed its check. In 16 scored cases in glasses of metals alone, the main method's mean barrier was on average 48% from the measured activation energy of diffusion (Hahn et al., 1987; Dörner and Mehrer, 1991; Sharma et al., 1994; Faupel et al., 2003; Rigoni et al., 2024), and too low in all, where our mark was 20%. So these single hops' barriers and rates shouldn't be taken for those of long-range diffusion. Changes between guests in one glass were off by a mean of 0.18 eV, or 65% of their measured size, and 8 of the 8 over 0.3 eV had the right sign. Ag's mean barrier in CuZr was 32% over a doubtful measurement that we had set aside beforehand. No solution energy was checked.", "known_errors": "Sites differ, so in nitrides and carbides a case's mean solution energy has a standard error of about 0.24 eV (34% of its typical size), and its mean barrier one of 0.23 eV (18%). In other hosts those are 0.16 eV (26%) and 0.18 eV (16%). A missed path leaves a barrier too high, and a missed site leaves a solution energy too high and usually its barrier too low. A settling of the glass that no run exposed counts as binding, and leaves a solution energy too low. The later rounds of the search lowered the first round's top by over 0.1 eV in 161 of 791 voids. In 5% of hops the motion across the top is chiefly the host's, so the barrier of the guest's own step may differ. In 15 cases, a search twice as hard from another seed moved 90 solution energies by a mean of 0.24 eV (31% of their mean size): 22 down and 14 up by over 0.1 eV, and at worst by 2.0. It moved 88 barriers by a mean of 0.29 eV (22% of their mean size): 22 down and 24 up by over 0.1 eV, and at worst by 2.5. It moved those 15 cases' mean barriers by a mean of 0.16 eV (12% of their mean size). Going from the one k-point to the mesh moved 1309 barriers of voids and vacancies by a mean of 0.05 eV (5% of their mean size), and a 3×3×3 mesh then moved 16 voids' barriers by a mean of 0.02 eV (1% of their mean size). VASP's r²SCAN, on the same structures, differed from 23 barriers by a mean of 0.005 eV (0.5% of their mean size). The test of a top's order left 13 voids' barriers unchanged, 12 of them in metallic glasses. Three more, in trial cells of nitrides, gave no comparison, as the repeat found a lower start. No larger cell was tried.", "the_host": {"cells": "3 periodic cells with no surface, chosen from four or five for a low energy and no strong Bragg peak, though so small a cell can be partly ordered or demixed. Learned potentials quenched them from the melt (NEP89, under 1 GPa, at about 1, 20 and 30 K/ps). The learned PET-MAD-S 1.6 annealed each briefly and kept whichever of 380 or more local disturbances, swaps of unlike atoms among them, lowered it, and r²SCAN relaxed it to about zero stress. Such a glass can still settle further, and a deposited film can be more porous, less pure or crystalline.", "atoms_in_a_cell": {"Ni": 50, "Zr": 50}, "in_r²SCAN_without_spin": {"density_g_cm3": 7.52, "one_cell's_rough_bulk_modulus_GPa": 140, "states_at_the_Fermi_level_per_eV_and_atom": 0.84, "mean_Bader_charges_e": {"Ni": -1.28, "Zr": 1.28}}}, "over_the_voids": {"solution_energy_eV": {"count": 6, "mean": {"r²SCAN": 1.19, "PBEsol": 1.1, "RPBE": 1.16}, "r²SCAN's_range": [0.72, 1.81], "r²SCAN's_standard_error": 0.18, "methods'_agreement_beyond_0.05_eV": {"on_each_member's_sign": {"agree": 6, "disagree": 0}, "on_each_pair's_order": {"agree": 15, "disagree": 0}}}, "barrier_eV": {"count": 6, "mean": {"r²SCAN": 1.23}, "r²SCAN's_range": [0.37, 2.25], "r²SCAN's_standard_error": 0.26, "methods'_agreement_beyond_0.05_eV": {"on_each_member's_sign": {"agree": 6, "disagree": 0}, "on_each_pair's_order": {"agree": 15, "disagree": 0}}}, "top_over_the_element_eV": {"count": 6, "mean": {"r²SCAN": 2.43, "PBEsol": 2.34, "RPBE": 2.29}, "r²SCAN's_range": [2.08, 3.1], "r²SCAN's_standard_error": 0.16, "methods'_agreement_beyond_0.05_eV": {"on_each_member's_sign": {"agree": 6, "disagree": 0}, "on_each_pair's_order": {"agree": 13, "disagree": 0, "too_close_to_tell": 2}}}}, "voids": [{"cell": 1, "took_the_site_of_a_host_atom": "Ni", "solution_energy_eV": {"r²SCAN": 0.72, "PBEsol": 0.57, "RPBE": 0.68}, "barrier_eV": {"r²SCAN": 1.53, "PBEsol": 1.58, "RPBE": 1.47}, "top_over_the_element_eV": {"r²SCAN": 2.26, "PBEsol": 2.15, "RPBE": 2.15}, "end_over_start_eV": {"r²SCAN": 0.81, "PBEsol": 0.78, "RPBE": 0.74}, "log10_of_the_hop's_rate_per_s": {"100 °C": {"r²SCAN": -7.8, "PBEsol": -8.5, "RPBE": -7.0, "spread": 1.5}, "400 °C": {"PBEsol": 1.3, "RPBE": 2.1}}, "in_r²SCAN": {"start's_distance_from_the_void_Å": 2.7, "at_the_start": {"neighbours": {"Ni": {"count": 5, "shortest_Å": 2.47, "mean_Å": 2.77}, "Zr": {"count": 8, "shortest_Å": 2.65, "mean_Å": 3.0}}, "charge_e": -0.91, "volume_Å³": 21.9, "moment_μB": 0.0, "atoms_near": "Ni -1.54 1.22 1.50; Zr 1.70 -0.50 -1.97; Ni 2.06 1.64 -0.50; Ni 0.10 2.65 0.44; Zr 2.50 -0.71 1.01; Zr -2.62 0.46 -0.88; Zr -0.33 -1.11 2.56; Ni -0.68 -1.99 -1.99; Zr 0.78 -3.00 0.03; Ni -0.62 0.08 -3.06; Zr -0.08 2.33 -2.19; Zr 1.33 1.71 2.44; Zr -2.24 -2.56 -0.08; Ni -3.05 -0.54 1.46"}, "host_atoms_displaced_over_1_Å_at_the_start": {"Ni": 2}, "rise_in_the_cell's_pressure_on_insertion_GPa": 1.25, "estimated_change_at_a_relaxed_volume_eV": {"solution_energy": -0.06, "barrier": -0.05}, "at_the_top": {"neighbours": {"Ni": {"count": 6, "shortest_Å": 2.41, "mean_Å": 2.64}, "Zr": {"count": 7, "shortest_Å": 2.68, "mean_Å": 3.1}}, "charge_e": -0.36, "volume_Å³": 19.7, "moment_μB": 0.0, "atoms_near": "Ni 0.37 0.11 2.38; Ni 0.89 -0.38 -2.30; Ni 0.33 -2.30 -0.92; Ni 1.68 1.67 1.07; Ni -0.72 2.56 0.22; Zr -2.63 0.28 0.38; Zr 2.79 -0.37 -0.33; Zr 1.29 2.26 -1.47; Zr -1.32 -2.50 1.22; Ni -1.34 1.69 2.33; Zr -1.70 -1.25 -2.48; Zr -1.95 1.74 -2.14; Ni -2.07 -0.52 2.77; Zr 1.67 -2.83 1.30"}, "moving_most_across_the_top": "Ni, 2.4 Å from the guest", "at_the_end": {"neighbours": {"Ni": {"count": 4, "shortest_Å": 2.52, "mean_Å": 2.7}, "Zr": {"count": 8, "shortest_Å": 2.7, "mean_Å": 2.99}}, "charge_e": -1.19, "volume_Å³": 23.4, "moment_μB": 0.0}, "jump_Å": 3.27, "neighbours_left_behind": 8, "other_atoms_that_moved_over_1_Å": ["Ni 3.4", "Ni 2.2", "Ni 1.4"], "band": [[0.0, 0.0], [0.3, 0.5], [0.3, 0.51], [0.8, 0.72], [1.4, 1.14], [1.8], [1.9, 0.96], [2.0, 1.0], [2.4, 1.26], [2.7, 1.44], [3.3, 0.9]], "band's_warnings": ["neb_end_point"], "other_bands'_tops_eV": ["1.74", "1.69 (to no well)", "1.73 (to no well)", "2.11 (unfinished)", "2.24 (unfinished)"], "moved_with_spin": false, "rise_in_the_cell's_pressure_from_start_to_top_GPa": 0.46}}, {"cell": 1, "solution_energy_eV": {"PBEsol": 1.28, "RPBE": 1.29}, "barrier_eV": {"r²SCAN": 0.84, "PBEsol": 0.7, "RPBE": 0.63}, "top_over_the_element_eV": {"r²SCAN": 2.08, "PBEsol": 1.98, "RPBE": 1.92}, "end_over_start_eV": {"r²SCAN": 0.54, "PBEsol": 0.36, "RPBE": 0.29}, "log10_of_the_hop's_rate_per_s": {"100 °C": {"r²SCAN": 1.5, "PBEsol": 3.4, "RPBE": 4.3, "spread": 2.8}, "400 °C": {"r²SCAN": 6.9, "PBEsol": 7.9, "RPBE": 8.4, "spread": 1.5}}, "in_r²SCAN": {"start's_distance_from_the_void_Å": 1.3, "at_the_start": {"neighbours": {"Ni": {"count": 5, "shortest_Å": 2.45, "mean_Å": 2.65}, "Zr": {"count": 8, "shortest_Å": 2.62, "mean_Å": 3.15}}, "charge_e": -0.47, "volume_Å³": 20.7, "moment_μB": 0.0, "atoms_near": "Ni -0.13 -1.47 -1.95; Ni 1.55 -1.91 -0.11; Ni 0.39 0.78 2.46; Ni 1.30 2.18 0.61; Zr 2.05 0.51 -1.54; Zr -2.39 -0.26 1.20; Zr 0.06 -1.82 2.38; Ni -2.75 1.25 -0.81; Zr -0.39 2.87 -1.20; Zr -1.42 0.84 -2.87; Zr 2.90 0.02 1.69; Zr -2.56 -1.96 -1.42; Zr -1.01 2.83 1.87"}, "host_atoms_displaced_over_1_Å_at_the_start": {"Zr": 1}, "rise_in_the_cell's_pressure_on_insertion_GPa": 1.63, "estimated_change_at_a_relaxed_volume_eV": {"solution_energy": -0.1, "barrier": -0.02}, "at_the_top": {"neighbours": {"Ni": {"count": 4, "shortest_Å": 2.43, "mean_Å": 2.53}, "Zr": {"count": 7, "shortest_Å": 2.68, "mean_Å": 3.02}}, "charge_e": -0.72, "volume_Å³": 21.6, "moment_μB": 0.0}, "moving_most_across_the_top": "Ni, 2.6 Å from the guest", "at_the_end": {"neighbours": {"Ni": {"count": 4, "shortest_Å": 2.35, "mean_Å": 2.63}, "Zr": {"count": 7, "shortest_Å": 2.64, "mean_Å": 2.92}}, "volume_Å³": 22.8, "moment_μB": 0.0}, "jump_Å": 2.26, "neighbours_left_behind": 5, "other_atoms_that_moved_over_1_Å": ["Ni 2.3", "Zr 1.3", "Zr 1.2", "Zr 1.0"], "band": [[0.0, 0.0], [0.0, 0.05], [0.1, 0.12], [0.5, 0.57], [0.9, 0.8], [1.3, 0.66], [1.6, 0.65], [1.9, 0.75], [2.1, 0.47], [2.1, 0.45], [2.3, 0.45]], "band's_warnings": ["neb_end_point"], "other_bands'_tops_eV": ["1.20 (unfinished)", "1.29 (unfinished)", "1.31 (unfinished)", "1.40 (unfinished)", "1.43 (unfinished)", "1.65 (unfinished)"], "moved_with_spin": false, "rise_in_the_cell's_pressure_from_start_to_top_GPa": 0.12}}, {"cell": 2, "took_the_site_of_a_host_atom": "Ni", "solution_energy_eV": {"r²SCAN": 0.95, "PBEsol": 0.86, "RPBE": 0.94}, "barrier_eV": {"r²SCAN": 1.29, "PBEsol": 1.32}, "top_over_the_element_eV": {"r²SCAN": 2.24, "PBEsol": 2.18, "RPBE": 2.06}, "end_over_start_eV": {"r²SCAN": 1.08, "RPBE": 0.98}, "log10_of_the_hop's_rate_per_s": {"100 °C": {"r²SCAN": -4.6, "PBEsol": -5.0, "RPBE": -2.3, "spread": 2.7}, "400 °C": {"r²SCAN": 3.5, "PBEsol": 3.3, "RPBE": 4.7, "spread": 1.4}}, "in_r²SCAN": {"at_the_start": {"neighbours": {"Ni": {"count": 4, "shortest_Å": 2.47, "mean_Å": 2.7}, "Zr": {"count": 8, "shortest_Å": 2.72, "mean_Å": 3.02}}, "charge_e": -0.94, "volume_Å³": 22.9, "moment_μB": 0.0, "atoms_near": "Ni 1.97 -1.12 0.98; Ni 0.26 2.51 0.70; Ni 1.22 1.66 -1.66; Zr 2.16 -0.75 -1.49; Zr -1.44 1.92 -1.32; Zr -2.39 -0.23 1.37; Zr 0.13 -3.02 0.22; Zr 0.12 1.06 2.87; Ni 0.25 -1.67 2.56; Zr -2.48 -1.23 -1.56; Zr 2.79 1.59 0.70; Zr -0.19 -0.21 -3.35; Ni -0.23 -2.62 -2.33"}, "host_atoms_displaced_over_1_Å_at_the_start": {"Ni": 1}, "rise_in_the_cell's_pressure_on_insertion_GPa": 1.19, "estimated_change_at_a_relaxed_volume_eV": {"solution_energy": -0.05, "barrier": -0.05}, "at_the_top": {"neighbours": {"Ni": {"count": 4, "shortest_Å": 2.38, "mean_Å": 2.57}, "Zr": {"count": 8, "shortest_Å": 2.63, "mean_Å": 3.11}}, "charge_e": -0.84, "volume_Å³": 22.0, "moment_μB": 0.0, "atoms_near": "Ni -1.20 -2.04 -0.24; Ni 1.58 -0.46 1.83; Ni 2.23 1.15 0.02; Zr 1.49 -1.83 -1.14; Zr -2.09 1.66 -0.21; Zr 0.27 2.18 1.73; Ni -2.36 -0.14 1.76; Zr 0.54 2.59 -1.55; Zr -1.23 0.07 -2.83; Zr 0.48 -2.85 1.67; Zr -0.46 -0.36 3.46"}, "moving_most_across_the_top": "Ni, 2.4 Å from the guest", "at_the_end": {"neighbours": {"Ni": {"count": 4, "shortest_Å": 2.39, "mean_Å": 2.56}, "Zr": {"count": 8, "shortest_Å": 2.69, "mean_Å": 3.05}}, "charge_e": -0.79, "volume_Å³": 22.0, "moment_μB": 0.0}, "jump_Å": 2.71, "neighbours_left_behind": 5, "other_atoms_that_moved_over_1_Å": ["Zr 1.7", "Ni 1.5", "Ni 1.3", "Ni 1.2", "Ni 1.1", "Ni 1.1", "Zr 1.0"], "band": [[0.0, 0.0], [0.3, 0.29], [0.8, 0.87], [1.4, 0.77], [1.5, 0.7], [1.4, 0.77], [1.4, 0.53], [1.5, 0.46], [0.88], [2.1], [2.7, 0.96]], "other_bands'_tops_eV": ["1.52 (unfinished)", "1.55 (unfinished)", "1.84 (unfinished)", "1.94 (unfinished)", "2.11 (unfinished)"], "moved_with_spin": false, "rise_in_the_cell's_pressure_from_start_to_top_GPa": 0.5}}, {"cell": 2, "solution_energy_eV": {"r²SCAN": 1.81, "PBEsol": 1.68, "RPBE": 1.65}, "barrier_eV": {"r²SCAN": 0.37, "PBEsol": 0.32, "RPBE": 0.32}, "top_over_the_element_eV": {"r²SCAN": 2.17, "PBEsol": 2.01, "RPBE": 1.98}, "end_over_start_eV": {"r²SCAN": 0.26, "PBEsol": 0.32, "RPBE": 0.29}, "log10_of_the_hop's_rate_per_s": {"100 °C": {"r²SCAN": 7.9, "PBEsol": 8.5, "RPBE": 8.5, "spread": 0.6}, "400 °C": {"r²SCAN": 10.4, "PBEsol": 10.7, "RPBE": 10.7, "spread": 0.3}}, "in_r²SCAN": {"start's_distance_from_the_void_Å": 0.6, "at_the_start": {"neighbours": {"Ni": {"count": 4, "shortest_Å": 2.48, "mean_Å": 2.64}, "Zr": {"count": 7, "shortest_Å": 2.51, "mean_Å": 2.85}}, "charge_e": -1.07, "volume_Å³": 21.9, "moment_μB": 0.0, "atoms_near": "Ni -2.45 -0.41 -0.08; Zr -0.67 2.26 -0.85; Zr 2.35 -1.01 0.25; Ni 0.72 -0.21 2.51; Ni 1.98 1.61 -0.69; Zr -0.74 -2.16 1.57; Zr -0.38 -2.05 -1.86; Ni -1.65 0.11 -2.29; Zr -1.84 0.90 2.06; Zr 1.29 2.41 1.68; Zr 1.37 0.42 -2.87"}, "host_atoms_displaced_over_1_Å_at_the_start": {}, "rise_in_the_cell's_pressure_on_insertion_GPa": 1.47, "estimated_change_at_a_relaxed_volume_eV": {"solution_energy": -0.08, "barrier": 0.01}, "at_the_top": {"neighbours": {"Ni": {"count": 3, "shortest_Å": 2.42, "mean_Å": 2.71}, "Zr": {"count": 7, "shortest_Å": 2.61, "mean_Å": 2.94}}, "charge_e": -1.16, "volume_Å³": 24.1, "moment_μB": 0.0, "atoms_near": "Ni -1.65 1.76 -0.18; Ni -0.37 0.83 -2.31; Zr 0.70 -1.63 1.91; Zr 1.19 -1.37 -1.96; Zr -0.45 1.55 2.25; Zr 0.90 2.53 -0.74; Zr -2.06 -1.90 -0.51; Ni 2.03 0.60 2.42; Zr 3.25 0.03 0.21; Ni -1.87 -0.89 2.66; Ni -2.81 0.35 -1.86"}, "moving_most_across_the_top": "the guest", "at_the_end": {"neighbours": {"Ni": {"count": 4, "shortest_Å": 2.55, "mean_Å": 2.72}, "Zr": {"count": 9, "shortest_Å": 2.64, "mean_Å": 3.16}}, "charge_e": -0.86, "volume_Å³": 23.4, "moment_μB": 0.0}, "jump_Å": 2.75, "neighbours_left_behind": 5, "other_atoms_that_moved_over_1_Å": ["Ni 1.4"], "band": [[0.0, 0.0], [0.3, 0.05], [0.5, 0.03], [1.0, 0.32], [1.6, 0.42], [2.0, 0.4], [2.6, 0.35], [2.8, 0.3]], "other_bands'_tops_eV": ["0.42", "0.53", "0.83 (unfinished)", "0.85 (unfinished)"], "moved_with_spin": false, "rise_in_the_cell's_pressure_from_start_to_top_GPa": -0.11}}, {"cell": 3, "took_the_site_of_a_host_atom": "Ni", "solution_energy_eV": {"r²SCAN": 1.61, "PBEsol": 1.55, "RPBE": 1.57}, "barrier_eV": {"r²SCAN": 1.12, "PBEsol": 0.98, "RPBE": 0.99}, "top_over_the_element_eV": {"r²SCAN": 2.73, "PBEsol": 2.53, "RPBE": 2.56}, "end_over_start_eV": {"r²SCAN": 0.77, "PBEsol": 0.69, "RPBE": 0.68}, "log10_of_the_hop's_rate_per_s": {"100 °C": {"r²SCAN": -2.2, "PBEsol": -0.3, "RPBE": -0.5, "spread": 1.9}, "400 °C": {"r²SCAN": 4.8, "PBEsol": 5.8, "RPBE": 5.7, "spread": 1.0}}, "in_r²SCAN": {"start's_distance_from_the_void_Å": 2.0, "at_the_start": {"neighbours": {"Ni": {"count": 4, "shortest_Å": 2.45, "mean_Å": 2.71}, "Zr": {"count": 8, "shortest_Å": 2.76, "mean_Å": 3.0}}, "charge_e": -1.07, "volume_Å³": 23.6, "moment_μB": 0.0, "atoms_near": "Ni 2.14 0.80 -0.87; Ni -1.27 1.77 1.60; Ni -0.64 -2.49 -0.98; Zr 1.02 -2.31 1.10; Zr -1.00 2.50 -0.77; Zr -2.33 -1.49 0.79; Zr 1.48 2.06 1.44; Ni -2.77 0.84 -0.37; Zr -1.68 -0.53 -2.34; Zr 1.72 -1.57 -1.93; Zr -0.41 -0.04 3.09; Zr 0.79 1.76 -3.00"}, "host_atoms_displaced_over_1_Å_at_the_start": {"Ni": 3, "Zr": 1}, "rise_in_the_cell's_pressure_on_insertion_GPa": 1.59, "estimated_change_at_a_relaxed_volume_eV": {"solution_energy": -0.09, "barrier": -0.01}, "at_the_top": {"neighbours": {"Ni": {"count": 4, "shortest_Å": 2.47, "mean_Å": 2.65}, "Zr": {"count": 8, "shortest_Å": 2.72, "mean_Å": 3.13}}, "charge_e": -0.79, "volume_Å³": 23.0, "moment_μB": 0.0, "atoms_near": "Ni 0.03 -2.20 1.11; Ni 2.03 1.34 -0.41; Zr -1.84 0.34 -1.97; Ni 0.83 0.59 -2.53; Zr -2.26 -0.67 1.50; Zr 2.37 -1.15 -1.00; Zr 1.85 -0.74 2.08; Zr -0.35 2.82 -0.51; Ni -2.39 1.67 0.31; Zr -2.09 -2.60 -1.04"}, "moving_most_across_the_top": "the guest", "at_the_end": {"neighbours": {"Ni": {"count": 3, "shortest_Å": 2.53, "mean_Å": 2.61}, "Zr": {"count": 8, "shortest_Å": 2.6, "mean_Å": 2.94}}, "charge_e": -1.29, "volume_Å³": 23.9, "moment_μB": 0.0}, "jump_Å": 2.06, "neighbours_left_behind": 5, "other_atoms_that_moved_over_1_Å": ["Ni 1.9", "Ni 1.2", "Zr 1.1"], "band": [[0.0, 0.0], [0.1, 0.21], [0.2, 0.33], [0.3, 0.38], [0.3, 0.01], [0.3, -0.04], [0.3, 0.42], [0.5, 1.08], [0.7, 1.2], [1.3], [2.1, 0.81]], "band's_warnings": ["neb_end_point"], "other_bands'_tops_eV": ["1.32", "1.55 (unfinished)", "1.74 (unfinished)", "2.86 (unfinished)", "3.54 (unfinished)"], "moved_with_spin": false, "rise_in_the_cell's_pressure_from_start_to_top_GPa": 0.09}}, {"cell": 3, "took_the_site_of_a_host_atom": "Zr", "solution_energy_eV": {"r²SCAN": 0.84, "PBEsol": 0.67, "RPBE": 0.83}, "barrier_eV": {"r²SCAN": 2.25, "PBEsol": 2.51, "RPBE": 2.23}, "top_over_the_element_eV": {"r²SCAN": 3.1, "PBEsol": 3.18, "RPBE": 3.06}, "end_over_start_eV": {"r²SCAN": 2.12, "PBEsol": 2.35, "RPBE": 2.09}, "log10_of_the_hop's_rate_per_s": {"100 °C": {"r²SCAN": -17.6, "PBEsol": -21.0, "RPBE": -17.2, "spread": 3.8}, "400 °C": {"r²SCAN": -3.7, "PBEsol": -5.6, "RPBE": -3.5, "spread": 2.1}}, "in_r²SCAN": {"start's_distance_from_the_void_Å": 1.8, "at_the_start": {"neighbours": {"Ni": {"count": 5, "shortest_Å": 2.59, "mean_Å": 2.83}, "Zr": {"count": 8, "shortest_Å": 2.91, "mean_Å": 3.05}}, "charge_e": -0.79, "volume_Å³": 22.6, "moment_μB": 0.0, "atoms_near": "Ni -0.40 2.53 0.34; Ni 1.22 1.35 1.93; Ni -2.57 -0.52 -1.23; Zr 2.84 -0.50 0.35; Zr 0.38 -0.98 2.74; Zr 1.73 0.43 -2.37; Zr -1.10 1.54 -2.30; Zr -1.72 -2.28 0.86; Ni 0.98 -2.72 0.80; Ni 1.50 -2.18 -1.48; Zr -2.76 1.23 0.54; Zr -0.63 -1.61 -2.67; Ni -2.14 -0.25 2.55; Zr 2.31 2.45 -0.15"}, "host_atoms_displaced_over_1_Å_at_the_start": {"Ni": 2, "Zr": 3}, "rise_in_the_cell's_pressure_on_insertion_GPa": 1.36, "estimated_change_at_a_relaxed_volume_eV": {"solution_energy": -0.07, "barrier": -0.12}, "at_the_top": {"neighbours": {"Ni": {"count": 4, "shortest_Å": 2.35, "mean_Å": 2.57}, "Zr": {"count": 6, "shortest_Å": 2.71, "mean_Å": 2.99}}, "charge_e": null, "moment_μB": 0.0}, "moving_most_across_the_top": "the guest", "at_the_end": {"neighbours": {"Ni": {"count": 6, "shortest_Å": 2.39, "mean_Å": 2.74}, "Zr": {"count": 6, "shortest_Å": 2.65, "mean_Å": 3.01}}, "charge_e": -0.5, "volume_Å³": 21.0, "moment_μB": 0.0}, "jump_Å": 2.38, "neighbours_left_behind": 7, "other_atoms_that_moved_over_1_Å": ["Ni 1.1", "Ni 1.1"], "band": [[0.0, 0.0], [0.1, 0.06], [0.1, 0.19], [0.1, 0.15], [0.2, 0.11], [0.2, 0.35], [0.5, 0.8], [0.9, 1.23], [1.5, 1.98], [2.0, 2.33], [2.4, 2.19]], "other_bands'_tops_eV": ["2.36", "2.91 (unfinished)", "2.95 (unfinished)", "4.67 (unfinished)"], "moved_with_spin": false, "rise_in_the_cell's_pressure_from_start_to_top_GPa": 0.89}}], "run_times": ["a search for paths on the learned potential PET-MAD-S 1.6 (101 atoms): 3,629 s on 16 vCPUs (AMD EPYC).", "r²SCAN relaxations and elastic bands in our DFT code, for a guest in a void, 13 runs (101 atoms): 49 to 130 s each on one H100.", "searches for saddles and their ends with a learned potential, and not DFT, 6 runs (101 atoms): 31 to 129 s each on one shared H100.", "searches for lower electronic states, and single points in r²SCAN, PBEsol and RPBE, in our DFT code, 6 runs (101 atoms): 115 to 137 s each on one H100.", "a search for paths on the learned potential PET-MAD-S 1.6 (101 atoms): 2,206 s on 4 vCPUs (AMD EPYC).", "r²SCAN relaxation of an element's crystal in our DFT code (1 atoms): 9 s on 8 vCPUs (AMD EPYC).", "PBEsol relaxation of an element's crystal in our DFT code (1 atoms): 7 s on 8 vCPUs (AMD EPYC).", "RPBE relaxation of an element's crystal in our DFT code (1 atoms): 8 s on 8 vCPUs (AMD EPYC).", "searches for lower electronic states, and single points in r²SCAN, PBEsol and RPBE, in our DFT code, 3 runs (100 atoms): 38 to 57 s each on one H200."]}